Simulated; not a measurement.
{"formula": "Y3Rh4Sn", "space_group": "R-3m", "property": "relaxed structure and formation energy", "method": {"name": "r²SCAN", "program": "dft", "known_error": "On alloys and other crystals with few anions or none in our tests, it missed measured formation enthalpies by 0.05 eV per atom and volumes by 1.5% on average. Its competing phases and elements may have used any of our builds. Put on one zero, their energies agreed within 0.13 meV per atom in nine of ten, but about one magnetic run in fifty ended in another state."}, "notes": ["A learned potential took the relaxation's first steps, and DFT finished it. No distortion of lower symmetry was looked for, except any that an order of spins or orbitals brings, so the crystal may be unstable against one.", "The values with spin–orbit coupling rest on a further run, with no atom moved and the spins started along c. All the others leave it out.", "The hull is built from a list of measured and predicted phases of these elements, in the same method. Most of those were relaxed by a learned potential and then loosely by DFT, which in a few left the potential's cell as it was.", "In our tests the cohesive energies of 22 transition metals missed by 0.4 eV per atom on average, and a compound carries its elements' errors in proportion.", "The states at the Fermi level are averaged over about 0.1 eV.", "A label such as Y1 counts that element's sites, in the structure's order.", "The formation energy is relative to hcp Y (ferromagnetic in r²SCAN, unlike the real metal; the moments lower that metal by about 40 meV per Y atom), fcc Rh and grey Sn.", "Our list of phases has no other structure of this formula, so none was compared.", "r²SCAN puts grey tin, the reference for Sn, about 0.1 eV per atom too far below white tin, the metal (against the real difference in Mehl et al., arXiv:2010.07168). So a metal's formation energy can be about 0.1 eV too high for each Sn atom, as our fit to measured intermetallics also finds, with a wide scatter. That changes its energy above the hull only where elemental Sn is a competing phase."], "caution": "Some of these results are doubtful; see the notes after them.", "structure": {"cell": {"a": 4.756, "c": 23.301}, "sites": [["Y", "3a", 0, 0, 0], ["Y", "6c", 0, 0, 0.2457], ["Rh", "6c", 0, 0, 0.1251], ["Rh", "6c", 0, 0, 0.3774], ["Sn", "3b", 0, 0, 0.5]], "relaxed_in": "r²SCAN", "before_relaxation": {"source": "a calculated one from the Alexandria database", "space_group": "R-3m", "cell": {"a": 4.784, "c": 23.483}, "sites": [["Y", "3a", 0, 0, 0], ["Y", "6c", 0, 0, 0.2459], ["Rh", "6c", 0, 0, 0.1248], ["Rh", "6c", 0, 0, 0.3772], ["Sn", "3b", 0, 0, 0.5]]}}, "values": {"formation_energy_eV_per_atom": -0.816, "energy_above_hull_meV_per_atom": 49, "cohesive_energy_eV_per_atom": 5.49, "band_gap_eV": 0.0, "states_at_fermi_level_per_eV_per_atom": 0.72, "unenhanced_sommerfeld_coefficient_mJ_per_K2_per_mol_of_atoms": 1.7, "density_g_per_cm3": 8.7, "volume_Å3_per_atom": 19.01, "magnetic_order": "ferromagnetic", "kind_of_order_is_decided_in_this_method": false, "net_moment_μB_per_formula_unit": 0.49, "formation_energy_with_spin_orbit_eV_per_atom": -0.813, "band_gap_with_spin_orbit_eV": 0.0, "states_at_fermi_level_with_spin_orbit_per_eV_per_atom": 0.74, "dimensions_of_bonding": 3, "is_polar": false, "nearest_neighbours_Å": {"Y–Rh": 2.81, "Rh–Sn": 2.86}, "neighbours": {"Y1": "8 Rh (2 at 2.91 and 6 at 2.93 Å) and 6 Y at 3.42 Å", "Y2": "8 Rh at 2.81 to 3.07 Å, 3 Sn at 3.31 Å and 3 Y at 3.42 Å", "Rh1": "5 Y (1 at 2.81, 3 at 2.88 and 1 at 2.91 Å), 3 Sn at 2.91 Å and 6 Rh (3 at 3.33 and 3 at 3.36 Å)", "Rh2": "1 Sn at 2.86 Å, 7 Y (6 at 2.93 and 1 at 3.07 Å) and 6 Rh (3 at 3.33 and 3 at 3.43 Å)", "Sn": "8 Rh (2 at 2.86 and 6 at 2.91 Å) and 6 Y at 3.31 Å"}, "lowest_mixture_of_other_formulas": [{"formula": "YRh2", "space_group": "Fd-3m", "share_of_atoms": 0.375, "formation_energy_eV_per_atom": -0.774, "structure_is_from": "the Materials Project"}, {"formula": "YRhSn", "space_group": "P-62m", "share_of_atoms": 0.375, "formation_energy_eV_per_atom": -0.951, "structure_is_from": "the Materials Project"}, {"formula": "YRh", "space_group": "Pm-3m", "share_of_atoms": 0.25, "formation_energy_eV_per_atom": -0.874, "structure_is_from": "the Materials Project"}], "energy_above_that_mixture_meV_per_atom": 49}, "notes_on_the_results": {"notes": ["The magnetic order is undecided, since the lowest states are too close to rank with confidence. DFT often gives a metal weak moments that the real one lacks, so this one's may not be real."]}, "run_times": {"relaxation_and_ground_state": ["The learned potential PET-MAD, first guess at the structure, which DFT may not use (8 atoms): 12 s on 4 vCPUs (AMD EPYC).", "r²SCAN single point, 5 runs (8 atoms): from 8 s (64 k-points, spin-polarised) to 15 s (784 k-points) on 4 vCPUs (AMD EPYC), summing to 55 s.", "r²SCAN single point, 8 runs (spin-polarised): from 8 s to 56 s (both of those: 16 atoms, 128 k-points, light settings) on 16 vCPUs (AMD EPYC), summing to 3.8 min.", "r²SCAN relaxation, 2 runs (8 atoms, 256 k-points, spin-polarised, 5 steps): 14 s each on 16 vCPUs (AMD EPYC).", "r²SCAN single point with band energies (8 atoms, 784 k-points, bands at 154 k-points, spin-polarised): 18 s on 16 vCPUs (AMD EPYC).", "r²SCAN single point with density of states (8 atoms, 108 k-points, 864-point k-mesh for the density of states, spin-polarised): 12 s on 16 vCPUs (AMD EPYC).", "r²SCAN+SOC single point with density of states (8 atoms, 108 k-points, 864-point k-mesh for the density of states): 20 s on 16 vCPUs (AMD EPYC).", "Together these used 86 vCPU-minutes."]}}